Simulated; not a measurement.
{"formula": "La3RhSn3", "space_group": "C2/m", "property": "altermagnetism and spin splitting", "method": {"name": "r²SCAN", "program": "dft", "known_error": "Its classing of a given order agreed with a second analysis for all 137 antiferromagnets in our tests, so it is as sure as the calculated order and structure."}, "notes": ["The values leave out spin–orbit coupling.", "The remaining notes are on the crystal's structure and ground state.", "r²SCAN can give a metal moments that are too large, or that the real one lacks, and can choose the wrong order."], "caution": "The crystal's structure or ground state is in some doubt; see the notes after the results.", "values": {"is_altermagnet": false, "largest_spin_moment_within_a_sphere_μB": 0.21}, "structure": {"cell": {"a": 11.664, "b": 4.684, "c": 15.613, "beta": 109.58}, "sites": [["La", "4i", 0.0226, 0, 0.3839], ["La", "4i", 0.1017, 0, 0.9219], ["La", "4i", 0.2448, 0, 0.2427], ["Rh", "4i", 0.2478, 0, 0.6141], ["Sn", "4i", 0.3448, 0, 0.466], ["Sn", "4i", 0.383, 0, 0.9222], ["Sn", "4i", 0.4629, 0, 0.7606]], "relaxed_in": "r²SCAN", "starting_structure": "a calculated one from the Alexandria database"}, "ground_state": {"method": "r²SCAN", "program": "dft", "energy_above_hull_meV_per_atom": 33, "magnetic_order": "antiferromagnetic", "kind_of_order_is_decided_in_this_method": false}, "notes_on_the_results": {"notes": ["In the calculated order, spins are parallel out to 12.22 Å, and opposed in 1/5 of the La2–La2 pairs at 12.57 Å and in none at 12.84 Å. An element's sites are numbered as they come in the structure. The real crystal's pattern can be another.", "It isn't an altermagnet, since a translation takes one spin's atoms to the other's, which makes the two spins' bands the same at every k-point. None of the orders that were searched is one.", "The remaining notes are on the crystal's structure and ground state.", "The magnetic order is undecided, since the lowest states are too close to rank with confidence."]}}